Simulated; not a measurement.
{"formula": "LiIO3", "space_group": "P6_3", "property": "the electronic and static permittivities, Born charges and optical vibrations at Γ", "method": {"name": "the dielectric response, starting from the crystal as relaxed in revPBE", "program": "our DFT code", "run_in": "revPBE", "as_run": ["Our DFT code calculated the response to a field and the vibrations at Γ by perturbation theory in revPBE, for the relaxed crystal."], "by_quantity": ["birefringence: revPBE, of the electrons alone, at long wavelengths; in size", "refractive index: revPBE, of the electrons alone, at long wavelengths"], "in_general": "Perturbation theory gives the electronic permittivity and, except in most magnets, the Born charges. Where it can't take the ground state's functional, another stands in. Harmonic vibrations give the ions' part. Against measurements, r²SCAN's electronic permittivity was typically 5% off (HSE06's 2%), at worst 31% high or 66% low, and the top frequency 3%. Across 120 crystals, r²SCAN's static permittivity was typically 4% off below 20, and 21% above. Our DFT code gives the electrons' response and force constants. A repeat uses VASP. Our own scripts take slopes where runs give only forces or Berry phases, impose symmetry and sum rules, find the modes, and apply Gonze and Lee's formulas."}, "notes": ["Our DFT code calculated the response to a field and the vibrations at Γ by perturbation theory in revPBE, for the relaxed crystal."], "structure": {"cell": {"a": 5.677, "c": 5.572}, "sites": [["Li", "2a", 0, 0, 0], ["I", "2b", "1/3", "2/3", 0.0695], ["O", "6c", 0.1051, 0.764, 0.2165]], "relaxed_in": "revPBE", "starting_structure": "a measured one from the Crystallography Open Database"}, "values": {"electronic_permittivity": 3.18, "static_permittivity": 7.7, "refractive_index": 1.784, "birefringence": 0.148, "lowest_optical_vibration_at_Γ_in_cm⁻¹": 37, "highest_vibration_at_Γ_without_the_longitudinal_shift_in_cm⁻¹": 764, "highest_vibration_at_Γ_with_the_longitudinal_shift_in_cm⁻¹": 791}, "notes_on_the_results": {"notes": ["Electronic permittivity ε∞, with the ions held: 3.35 in the plane of a and b and 2.83 along c, with a mean of 3.18. Well below the gap and above the vibrations, the mean gives a refractive index of 1.784, and the birefringence is 0.148, with the lower index for a field along c.", "Born charges in e, as means over directions: Li +1.35 (principal values +1.10, +1.48 and +1.48), I +2.91 (principal values +2.31, +3.22 and +3.22), O −1.42 (principal values −2.29, −1.13 and −0.85). For a shift and a field along c they are +1.10, +2.31 and −1.14.", "Static permittivity, with the ions free and the cell held: 8.29 in the plane of a and b and 6.51 along c, with a mean of 7.70. Of the 4.52 that the ions add to the mean, 2.74 comes from the vibration at 278 cm⁻¹ (kinetic energy 88% Li and 12% O), 0.66 from that at 158 cm⁻¹ (84% Li) and 0.52 from that at 343 cm⁻¹ (76% O and 15% I). The lowest vibration that adds 0.1 or more is at 144 cm⁻¹ (89% O), and adds 0.11. The polar vibrations' mean frequency, weighted by what each adds and taken over inverse squares, is 248 cm⁻¹.", "Optical vibrations at Γ, without the longitudinal shift, run from 37 to 764 cm⁻¹, and number 27. The lowest one's kinetic energy is 68% I and 24% O, and the highest one's 93% O. With the field that a long polar wave brings, the highest frequency in any direction is 791 cm⁻¹, and that vibration's kinetic energy is 85% O and 14% I."]}, "run_times": {"this_calculation": ["Our DFT code, revPBE DFPT Γ-point phonons, permittivity and Born charges with their ground state (10 atoms, 4×4×4 k-mesh, 4×4×4 k-mesh for the field's response in a reduced basis, 6×6×6 k-mesh for the sum of the electric susceptibility): 2.1 min on 4 vCPUs (Intel Xeon)."]}}